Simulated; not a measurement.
{"formula": "C32H24Br4N8O10Zn", "space_group": "P-1", "property": "effective masses", "method": {"name": "r²SCAN+rVV10 without spin–orbit coupling or phonons, as the bare bands' conductivity masses, averaged over each edge's carriers at 300 K", "program": "The DFT code and BoltzTraP2 26.3.1"}, "notes": ["A carrier's mass is the harmonic mean over directions.", "The distance to the next band is the least at one k-point, among the states within 0.1 eV of the edge.", "Values are capped at 50 mₑ. A heavier mass is only rough, and the interpolation's noise can make it far too light.", "Coordinates of k are in the reciprocal axes of the conventional cell.", "The remaining notes are on the crystal's structure and ground state.", "The gap in r²SCAN+rVV10 is typically 20 to 30% too narrow, by our tests."], "caution": "Some of these results are doubtful; see the notes after them.", "structure": {"cell": {"a": 7.924, "b": 10.64, "c": 11.462, "alpha": 62.13, "beta": 77, "gamma": 83.96}, "sites": [["Zn", "1a", 0, 0, 0], ["C", "2i", 0.0091, 0.9624, 0.3971], ["C", "2i", 0.014, 0.5666, 0.6845], ["C", "2i", 0.0195, 0.9224, 0.285], ["C", "2i", 0.0986, 0.6738, 0.6869], ["C", "2i", 0.1063, 0.49, 0.6198], ["C", "2i", 0.1404, 0.0649, 0.5038], ["C", "2i", 0.1504, 0.0262, 0.4018], ["C", "2i", 0.1524, 0.2777, 0.9497], ["C", "2i", 0.1671, 0.4575, 0.2522], ["C", "2i", 0.2698, 0.7018, 0.6218], ["C", "2i", 0.2784, 0.527, 0.5581], ["C", "2i", 0.2797, 0.3755, 0.9147], ["C", "2i", 0.3281, 0.1664, 0.8369], ["C", "2i", 0.4223, 0.5399, 0.1906], ["C", "2i", 0.4396, 0.3648, 0.8385], ["C", "2i", 0.4637, 0.259, 0.7967], ["O", "2i", 0.0421, 0.9868, 0.815], ["O", "2i", 0.0888, 0.8064, 0.3012], ["O", "2i", 0.2146, 0.8675, 0.0493], ["O", "2i", 0.261, 0.5567, 0.253], ["O", "2i", 0.2809, 0.7112, 0.915], ["N", "2i", 0.1762, 0.1737, 0.9131], ["N", "2i", 0.2618, 0.3865, 0.1948], ["N", "2i", 0.36, 0.6312, 0.5574], ["N", "2i", 0.4267, 0.4384, 0.1564], ["H", "2i", 0.0308, 0.7336, 0.738], ["H", "2i", 0.0469, 0.4033, 0.6188], ["H", "2i", 0.0274, 0.2811, 0.0104], ["H", "2i", 0.1783, 0.8192, 0.1485], ["H", "2i", 0.2433, 0.7973, 0.0153], ["H", "2i", 0.2557, 0.7929, 0.8353], ["H", "2i", 0.2556, 0.4563, 0.9484], ["H", "2i", 0.3388, 0.7854, 0.6208], ["H", "2i", 0.3551, 0.4685, 0.5082], ["H", "2i", 0.3402, 0.0817, 0.8083], ["H", "2i", 0.3882, 0.6683, 0.8868], ["H", "2i", 0.4154, 0.7525, 0.2642], ["Br", "2i", 0.3226, 0.1608, 0.5111], ["Br", "2i", 0.3529, 0.0552, 0.2683]], "relaxed_in": "r²SCAN+rVV10", "starting_structure": "a measured one from the Crystallography Open Database"}, "values": {"electron_mass_mₑ": 4.3, "electron_masses_by_direction_mₑ": {"along a": 1.5, "at 9° from b": "over 50", "at 5° from the normal to the ab plane": "over 50"}, "electron_density_of_states_mass_mₑ": 6.6, "effective_density_of_conduction_states_at_300_K_per_cm3": 4.2e+20, "conduction_bottom_at": "zone-boundary point k = (0.5, 0, 0)", "distance_to_the_next_conduction_band_eV": 0.07, "hole_mass_mₑ": 3.7, "hole_masses_by_direction_mₑ": {"at 7° from a": 1.6, "at 18° from [10−1]": 5.0, "normal to the ac plane": "over 50"}, "hole_density_of_states_mass_mₑ": 7.3, "effective_density_of_valence_states_at_300_K_per_cm3": 4.9e+20, "valence_top_at": "zone-boundary point k = (0.5, 0.5, 0.5)", "distance_to_the_next_valence_band_eV": 0.02}, "ground_state": {"method": "r²SCAN+rVV10", "program": "dft", "energy_above_hull_meV_per_atom": 301, "magnetic_order": "none"}, "notes_on_the_results": {"notes": ["Electrons, whose edge lies at the zone-boundary point k = (0.5, 0, 0): 1.47 mₑ along a, 82 at 9° from b and 480 at 5° from the normal to the ab plane, with a harmonic mean of 4.33. Their density-of-states mass, with all bands and valleys, is 6.58 mₑ. At the edge's own wavevector, the next band lies 0.12 eV higher. Among the states within 0.1 eV of the edge, that vertical distance falls to about 0.07 eV.", "The valence band comes within 0.02 eV of its top at the zone-boundary point k = (0.5, 0, 0) too.", "Holes, whose edge lies at the zone-boundary point k = (0.5, 0.5, 0.5): 1.65 mₑ at 7° from a, 4.97 at 18° from [10−1] and 91 normal to the ac plane, with a harmonic mean of 3.66. Their band comes within 0.02 eV of that edge at the zone-boundary point k = (0.5, 0, 0), where the gap counts as direct. Their density-of-states mass, with all bands and valleys, is 7.28 mₑ. At the edge's own wavevector, the next band lies 0.23 eV lower. Among the states within 0.1 eV of the edge, that vertical distance falls to about 0.02 eV.", "The remaining notes are on the crystal's structure and ground state.", "Its volume ends 6% smaller than in the measured structure from which it began. The calculation leaves out thermal and zero-point expansion."], "on_the_method": {"known_error": "We have no test on bands as narrow as its electrons' and holes', whose masses depend strongly on the functional, and whose real carriers often hop as small polarons."}}, "run_times": {"this_property": ["r²SCAN+rVV10 single point with band energies, 5 runs (79 atoms, 12 k-points): from 31 s (bands at 42 k-points) to 1.8 min (bands at 320 k-points) on 16 vCPUs (AMD EPYC), summing to 6.2 min.", "BoltzTraP2, band interpolation and Boltzmann transport (79 atoms, 5 bands, 561 irreducible k-points): 5 s on 4 vCPUs (AMD EPYC).", "Together these used 1.7 vCPU-hours."]}}